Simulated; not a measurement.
{"subject": "Diffusion of one Sn adatom at an A step (with a square microfacet) of Hf(0001)", "series": ["Adatoms at an A step (with a square microfacet) of Hf(0001), in which the adatom changes", "Sn adatoms at an A step (with a square microfacet) of metals' close-packed faces, in which the substrate's metal changes"], "substrate": "The cell has Hf₁₀₈ and one adatom, in 9.48 × 22.45 Å at 90°, and is 25.9 Å high. It was cut from the hcp crystal (a = 3.160 Å in PBEsol, and r²SCAN+rVV10's c/a of 1.577), with close-packed rows along x, and its lowest 54 atoms are held. The slab is the vicinal (1 0 -1 8) face, whose straight steps have no kinks and lie only four or five rows apart. The clean slab was relaxed in each semilocal method, also from one random shake, which found nothing lower by over 0.02 eV. No other reconstruction was tried, whatever the real face does.", "method": {"PBEsol": "Plane-wave PAW in the DFT code, with a cutoff of 420 eV (the middle of a smooth one), 4 × 2 k-points shifted off Γ, Gaussian smearing of 0.15 eV extrapolated to zero, and a dipole correction. Sites and saddles were run without spin, unless a test of each found a lower magnetic state. Each site and saddle is converged to 0.03 eV/Å on DFT's own forces, and each saddle's DFT curvature along its path is negative or nearly zero, unless a doubt says otherwise. Forces had an SCF tolerance of 1e-6 eV an atom, which is looser than the default. Each energy had the default, and the program's search for lower electronic states. In a magnetic slab that search keeps the order of the slab's moments.", "r²SCAN+rVV10": "Converged in the same way at its own lattice constant (+0.8%), with a cutoff of 450 eV. Its points began at PBEsol's, and it had no search of its own for other sites or paths.", "RPBE": "Converged in the same way at its own lattice constant (+2.3%), with a cutoff of 420 eV. Its points began at PBEsol's, and it had no search of its own for other sites or paths.", "search": "The learned potential PET-MAD-S v1.6.0, corrected to this case's 46 PBEsol points, proposed the structures. From 21 unlike places it found 6 sites and traced 4 paths between sites, and 3 exchanges with one surface atom, of which DFT followed the lowest if it came within about 0.6 eV of the hops. Every energy here is DFT's, but which sites a saddle joins, and the stability of each point in other directions, rest on that corrected potential.", "left_out": "The energies have no zero-point or thermal part, and no spin–orbit coupling. The cell is neutral, and the surface has no defects but those named."}, "known_errors": ["Against 5 measured barriers along steps, r²SCAN+rVV10's median error is 35% (0.27 eV), and against 10 measured Ehrlich–Schwoebel barriers it is 0.15 eV (120% of their mean size), with 0.68 eV the worst. PBEsol's are 39% and 136%, and RPBE's 30% and 98%. Always guessing the median measured value would err by 18% and 0.05 eV (44%), so both miss our marks. It was noticed afterwards that one measured descent probably counts from a trap at the step's brink. Counted so, r²SCAN+rVV10's median error falls to 0.10 eV (85%), which still misses. Real steps have kinks, at which descent can be easier. On flat faces, mostly of metals, r²SCAN+rVV10's barriers have a median error of 26% against 87 measurements, which misses our mark of 20%.", "Against 26 measured adsorption energies of metal atoms, nearly all on metals, r²SCAN+rVV10's median error is 26% (0.53 eV; always guessing the measured median gives 15%), and it binds too strongly in 21. That misses our mark of 10%.", "A harder search from other starts, begun on another potential, was made for 7 random cases of this sort (1 slower one had not ended, and may do worse). It changed none of 27 barriers by over 0.03 eV, and 1 more had a value in only one of the searches. Rearranged structures are only met by chance, and it met one over 0.1 eV below the usual search's lowest in none of those cases.", "In 4 random cases at steps, one more layer with a finer k-mesh and more vacuum changed barriers by a mean of 0.02 eV (4% of their mean size) and at most 0.05 eV, and adsorption energies by a mean of 0.01 eV (1% or less of their mean size) and at most 0.01 eV. It changed one case's Ehrlich–Schwoebel barriers by more, from +0.09 to -0.06 eV by a hop, and from -0.07 to -0.16 by exchange. Wider terraces weren't tried. "], "meanings": "An adsorption energy is from the clean slab and the free atom, and is negative where the atom binds. The terrace's hop runs along the step, between the first and second rows behind the edge's own. A barrier for descending counts from the lowest site at the brink, or from the terrace's if the brink has none. An Ehrlich–Schwoebel barrier is the descent's saddle less that of the terrace's hop. In an exchange the adatom takes the place of an atom of the edge, and pushes it out to the step's foot. Exchange on the terrace and along the foot isn't covered, though on some (100) faces it is the terrace's easier move.", "doubts": ["Some of these results are doubtful; see the notes after them."], "energies_eV": {"barrier for hopping on the terrace": {"PBEsol": 0.152, "r²SCAN+rVV10": 0.207, "RPBE": 0.159}, "barrier for hopping along the step's foot": {"PBEsol": 0.327, "r²SCAN+rVV10": 0.329, "RPBE": 0.321}, "barrier for descending by a hop": {"PBEsol": 1.023, "r²SCAN+rVV10": 1.158, "RPBE": 0.944}, "Ehrlich–Schwoebel barrier, by a hop": {"PBEsol": 0.943, "r²SCAN+rVV10": 0.908, "RPBE": 0.831}, "barrier for descending by exchange": {"PBEsol": 0.247, "r²SCAN+rVV10": 0.408, "RPBE": 0.421}, "Ehrlich–Schwoebel barrier, by exchange": {"PBEsol": 0.167, "r²SCAN+rVV10": 0.158, "RPBE": 0.308}, "energy at the step's foot, from the terrace": {"PBEsol": -0.715, "r²SCAN+rVV10": -0.714, "RPBE": -0.555}, "adsorption energy at the step's foot": {"PBEsol": -5.045, "r²SCAN+rVV10": -5.098, "RPBE": -4.194}}, "agreement_between_methods": ["The barrier for hopping along the step's foot spans 0.008 eV among these 3 methods, or 2% of their mean size.", "The adsorption energy at the step's foot spans 0.904 eV among these 3 methods, or 19% of their mean size.", "Of descent by a hop and descent by exchange, descent by exchange is lower in PBEsol, r²SCAN+rVV10 and RPBE.", "They agree on the sign of each energy that more than one of them gives."], "rates_per_second": {"about": "At 25, 100, 250 and 400 °C, for crossing one copy of that saddle from the site that its barrier counts from, by transition-state theory with no tunnelling or recrossing. Every method takes PBEsol's prefactors, which treat the adatom alone, on a held slab, as a quantum harmonic oscillator. The prefactors haven't been checked against measurements, and an error of 0.1 eV in a barrier changes a rate 49-fold at 25 °C and 5.6-fold at 400 °C.", "hopping on the terrace": {"prefactor": "1.7e12, 1.7e12, 1.7e12, 1.7e12 (from vibrations of 1.7, 1.8 and 3.6 THz at the site, and 1.8 and 3.6 THz across the saddle)", "note": "The barrier is under 3 kT from 400 °C in PBEsol and RPBE. The motion is then no longer by separate hops, and the rate is only a scale.", "PBEsol": "4.6e9, 1.5e10, 5.9e10, 1.2e11", "r²SCAN+rVV10": "5.5e8, 2.8e9, 1.7e10, 4.8e10", "RPBE": "3.5e9, 1.2e10, 5.0e10, 1.1e11", "fastest_over_slowest": "8.5, 5.5, 3.4, 2.6"}, "hopping along the step's foot": {"prefactor": "2.0e12, 2.0e12, 1.9e12, 1.9e12 (from vibrations of 2.1, 2.5 and 3.4 THz at the site, and 2.6 and 3.5 THz across the saddle)", "PBEsol": "5.8e6, 7.5e7, 1.4e9, 6.9e9", "r²SCAN+rVV10": "5.4e6, 7.0e7, 1.3e9, 6.7e9", "RPBE": "7.3e6, 9.0e7, 1.6e9, 7.7e9", "fastest_over_slowest": "1.4, 1.3, 1.2, 1.1"}, "descending by a hop": {"prefactor": "1.7e12, 1.7e12, 1.7e12, 1.7e12 (from vibrations of 1.5, 1.9 and 3.9 THz at the site, and 1.8 and 3.6 THz across the saddle)", "PBEsol": "8.6e-6, 2.6e-2, 2.3e2, 3.7e4", "r²SCAN+rVV10": "4.5e-8, 3.9e-4, 1.2e1, 3.6e3", "RPBE": "1.9e-4, 3.0e-1, 1.4e3, 1.4e5", "fastest_over_slowest": "4.1e3, 7.8e2, 1.2e2, 40"}, "descending by exchange": {"prefactor": "1.7e12, 1.7e12, 1.7e12, 1.7e12 (assumed to be that for hopping on the terrace, so these rates may be tenfold off or more)", "PBEsol": "1.2e8, 7.9e8, 7.2e9, 2.4e10", "r²SCAN+rVV10": "2.2e5, 5.3e6, 2.0e8, 1.5e9", "RPBE": "1.3e5, 3.5e6, 1.5e8, 1.2e9", "fastest_over_slowest": "8.7e2, 2.2e2, 47, 20"}}, "sites_and_saddles_in_PBEsol": {"terrace site": {"nearest_neighbours_A": "1 Hf at 2.92, 2 Hf at 2.95", "distance_beyond_the_edge's_row_A": -3.53, "height_over_the_edge's_row_A": 2.35, "most_displaced_atom_of_the_slab": "Hf, by 0.09 Å", "adatom's_Hirshfeld_moment_muB": 0.0, "change_in_the_work_function_eV": 0.07, "atoms_around_the_adatom_A": "Sn 0.00 0.00 0.00; Hf 0.00 -1.24 -2.65; Hf 1.56 1.44 -2.04; Hf -1.56 1.44 -2.04; Hf 0.00 3.93 -1.46; Hf 3.16 -1.30 -2.57; Hf -3.16 -1.30 -2.57"}, "saddle on the terrace": {"energy_over_the_terrace_site_eV": 0.152, "nearest_neighbours_A": "1 Hf at 2.83, 1 Hf at 2.95, 1 Hf at 3.29", "distance_beyond_the_edge's_row_A": -4.22, "height_over_the_edge's_row_A": 2.36, "most_displaced_atom_of_the_slab": "Hf, by 0.16 Å", "adatom's_Hirshfeld_moment_muB": 0.0, "change_in_the_work_function_eV": 0.05, "adatom's_rough_share_of_the_motion_along_the_path": 0.95, "atoms_around_the_adatom_A": "Sn 0.00 0.00 0.00; Hf 0.93 -0.55 -2.61; Hf -0.67 2.15 -1.91; Hf -2.18 -0.60 -2.39; Hf 2.40 2.08 -1.80; Hf -0.67 -3.27 -2.96"}, "site at the brink": {"energy_over_the_terrace_site_eV": 0.072, "nearest_neighbours_A": "1 Hf at 2.86, 2 Hf at 2.96", "distance_beyond_the_edge's_row_A": -1.05, "height_over_the_edge's_row_A": 2.35, "most_displaced_atom_of_the_slab": "Hf, by 0.11 Å", "adatom's_Hirshfeld_moment_muB": 0.0, "change_in_the_work_function_eV": 0.15, "atoms_around_the_adatom_A": "Sn 0.00 0.00 0.00; Hf 0.00 -0.95 -2.69; Hf 1.53 1.55 -2.01; Hf -1.53 1.54 -2.01; Hf 3.15 -0.99 -2.51; Hf -3.15 -0.99 -2.51"}, "saddle of the descent by a hop": {"energy_over_the_terrace_site_eV": 1.095, "nearest_neighbours_A": "1 Hf at 2.87, 1 Hf at 2.88", "distance_beyond_the_edge's_row_A": 1.37, "height_over_the_edge's_row_A": 1.92, "most_displaced_atom_of_the_slab": "Hf, by 0.09 Å", "adatom's_Hirshfeld_moment_muB": 0.0, "change_in_the_work_function_eV": 0.24, "adatom's_rough_share_of_the_motion_along_the_path": 0.95, "atoms_around_the_adatom_A": "Sn 0.00 0.00 0.00; Hf 1.54 -0.92 -2.24; Hf -1.57 -0.91 -2.24; Hf -0.02 -3.46 -2.63; Hf 1.55 1.55 -4.03; Hf -1.58 1.55 -4.03"}, "saddle of the descent by exchange": {"energy_over_the_terrace_site_eV": 0.319, "nearest_neighbours_A": "1 Hf at 2.80, 1 Hf at 2.88, 1 Hf at 3.03, 1 Hf at 3.13", "distance_beyond_the_edge's_row_A": -0.69, "height_over_the_edge's_row_A": 1.57, "most_displaced_atom_of_the_slab": "Hf, by 1.37 Å, with its neighbours 1 Hf at 2.67, 1 Sn at 2.80, 1 Hf at 2.97, 1 Hf at 3.00 Å", "adatom's_Hirshfeld_moment_muB": 0.0, "change_in_the_work_function_eV": 0.07, "adatom's_rough_share_of_the_motion_along_the_path": 0.35, "atoms_around_the_adatom_A": "Sn 0.00 0.00 0.00; Hf -0.93 2.26 -1.38; Hf 1.29 -1.65 -1.98; Hf -1.85 -1.46 -1.90; Hf 2.72 0.92 -1.24; Hf 1.06 0.83 -3.62; Hf -3.60 0.96 -1.26"}, "site at the step's foot": {"energy_over_the_terrace_site_eV": -0.715, "nearest_neighbours_A": "2 Hf at 2.98, 1 Hf at 3.05, 2 Hf at 3.10", "distance_beyond_the_edge's_row_A": 2.78, "height_over_the_edge's_row_A": 0.03, "most_displaced_atom_of_the_slab": "Hf, by 0.10 Å", "adatom's_Hirshfeld_moment_muB": 0.0, "change_in_the_work_function_eV": 0.09, "atoms_around_the_adatom_A": "Sn 0.00 0.00 0.00; Hf -1.58 -0.26 -2.52; Hf 1.58 -0.26 -2.52; Hf 0.00 2.40 -1.88; Hf -1.57 -2.60 -0.64; Hf 1.57 -2.60 -0.64"}, "saddle along the step's foot": {"energy_over_the_terrace_site_eV": -0.388, "nearest_neighbours_A": "1 Hf at 2.89, 1 Hf at 3.05, 2 Hf at 3.14", "distance_beyond_the_edge's_row_A": 3.26, "height_over_the_edge's_row_A": -0.03, "most_displaced_atom_of_the_slab": "Hf, by 0.23 Å", "adatom's_Hirshfeld_moment_muB": 0.0, "change_in_the_work_function_eV": 0.1, "adatom's_rough_share_of_the_motion_along_the_path": 0.92, "atoms_around_the_adatom_A": "Sn 0.00 0.00 0.00; Hf 0.00 -0.86 -2.76; Hf 0.00 -2.96 -0.73; Hf 1.55 1.92 -1.94; Hf -1.56 1.92 -1.94; Hf 3.11 -0.74 -2.50; Hf -3.12 -0.74 -2.50"}}, "clean_surface": {"work_function_eV": {"PBEsol": 4.02, "r²SCAN+rVV10": 4.0, "RPBE": 3.8}, "largest_Hirshfeld_moment_of_an_atom_muB": {"PBEsol": 0.0, "r²SCAN+rVV10": 0.83, "RPBE": 0.3}}, "free_atom": {"moment_muB": {"PBEsol": 2.0, "r²SCAN+rVV10": 2.0, "RPBE": 2.0}, "has_fractional_occupations_in": ["PBEsol"]}, "notes_on_the_results": {"doubts": ["For the clean slab, the program warned in r²SCAN+rVV10 that a lower magnetic order may exist.", "The clean slab is magnetic in r²SCAN+rVV10 (up to 0.83 μB on an atom) and RPBE (up to 0.30 μB on an atom), but not in PBEsol. That magnetism may be an error of the functional, which its values then carry."]}, "run_times": ["r²SCAN+rVV10 relaxation of a bulk metal in the DFT code (2 atoms): 16 s on 8 vCPUs (AMD EPYC).", "r²SCAN+rVV10 relaxation of a clean slab (108 atoms): 585 s on one H100.", "PBEsol relaxation of a bulk metal in the DFT code (2 atoms): 10 s on 8 vCPUs (AMD EPYC).", "PBEsol relaxation of a clean slab, 2 runs (108 atoms): 28 to 57 s each on one H100.", "search for sites and paths on the learned potential PET-MAD-S v1.6.0 (109 atoms): 368 s on 8 vCPUs (AMD EPYC).", "PBEsol single points that steer the search in the DFT code, 5 runs (109 atoms): 21 to 35 s each on one H100.", "search for sites and paths on the learned potential PET-MAD-S v1.6.0, corrected to the DFT points so far, 3 runs (109 atoms): 264 to 629 s each on 8 vCPUs (AMD EPYC, Intel Xeon).", "PBEsol points that settle a minimum, and its search for lower states, in the DFT code, 3 runs (109 atoms): 76 to 84 s each on one H100.", "PBEsol points that settle a saddle, and its search for lower states, in the DFT code, 5 runs (109 atoms): 76 to 134 s each on one H100.", "PBEsol single point of a clean slab, with the search for lower states, in the DFT code (108 atoms): 55 s on one H100.", "PBEsol states of a free atom in the DFT code (1 atoms): 70 s on 8 vCPUs (AMD EPYC).", "PBEsol single points for the adatom's vibrations in the DFT code, 6 runs (109 atoms): 42 to 59 s each on one H100.", "r²SCAN+rVV10 single point of a clean slab, with the search for lower states, in the DFT code (108 atoms): 135 s on one H100.", "r²SCAN+rVV10 states of a free atom in the DFT code (1 atoms): 148 s on 8 vCPUs (AMD EPYC).", "r²SCAN+rVV10 points that settle a minimum, and its search for lower states, in the DFT code, 3 runs (109 atoms): 190 to 219 s each on one H100.", "r²SCAN+rVV10 points that settle a saddle, and its search for lower states, in the DFT code, 4 runs (109 atoms): 187 to 272 s each on one H100.", "RPBE relaxation of a bulk metal in the DFT code (2 atoms): 22 s on 8 vCPUs (AMD EPYC).", "RPBE relaxation of a clean slab, 2 runs (108 atoms): 113 to 248 s each on one H100.", "RPBE single point of a clean slab, with the search for lower states, in the DFT code (108 atoms): 318 s on one H100.", "RPBE states of a free atom in the DFT code (1 atoms): 39 s on 8 vCPUs (AMD EPYC).", "RPBE points that settle a minimum, and its search for lower states, in the DFT code, 3 runs (109 atoms): 206 to 315 s each on one H100.", "RPBE points that settle a saddle, and its search for lower states, in the DFT code, 4 runs (109 atoms): 213 to 303 s each on one H100."]}